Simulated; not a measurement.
{"formula": "LaAg2", "space_group": "Cmcm", "property": "relaxed structure and formation energy", "method": {"name": "r²SCAN", "program": "dft", "known_error": "On alloys and other crystals with few anions or none in our tests, it missed measured formation enthalpies by 0.05 eV per atom and volumes by 1.5% on average. Its competing phases and elements may have used any of our builds. Put on one zero, their energies agreed within 0.13 meV per atom in nine of ten, but about one magnetic run in fifty ended in another state."}, "notes": ["A learned potential took the relaxation's first steps, and DFT finished it. No distortion of lower symmetry was looked for, except any that an order of spins or orbitals brings, so the crystal may be unstable against one.", "The hull is built from a list of measured and predicted phases of these elements, in the same method. Most of those were relaxed by a learned potential and then loosely by DFT, which in a few left the potential's cell as it was.", "In our tests the cohesive energies of 22 transition metals missed by 0.4 eV per atom on average, and a compound carries its elements' errors in proportion.", "The states at the Fermi level are averaged over about 0.1 eV.", "The formation energy is relative to double hcp La and fcc Ag."], "structure": {"cell": {"a": 10.114, "b": 5.39, "c": 5.125}, "sites": [["La", "4c", 0, 0.2055, 0.25], ["Ag", "8g", 0.1873, 0.6786, 0.25]], "relaxed_in": "r²SCAN", "before_relaxation": {"source": "a calculated one from the Alexandria database", "space_group": "Cmcm", "cell": {"a": 10.015, "b": 5.465, "c": 5.236}, "sites": [["La", "4c", 0, 0.2089, 0.25], ["Ag", "8g", 0.1829, 0.6838, 0.25]]}}, "values": {"formation_energy_eV_per_atom": -0.234, "energy_above_hull_meV_per_atom": 66, "cohesive_energy_eV_per_atom": 3.46, "band_gap_eV": 0.0, "states_at_fermi_level_per_eV_per_atom": 0.56, "unenhanced_sommerfeld_coefficient_mJ_per_K2_per_mol_of_atoms": 1.31, "density_g_per_cm3": 8.43, "volume_Å3_per_atom": 23.28, "magnetic_order": "none", "dimensions_of_bonding": 3, "is_polar": false, "nearest_neighbours_Å": {"Ag–Ag": 2.96, "La–Ag": 3.17}, "neighbours": {"La": "10 Ag at 3.17 to 3.41 Å and 2 La at 3.39 Å [anticuboctahedron]", "Ag": "7 Ag (6 at 2.96 to 3.21 and 1 at 3.79 Å) and 5 La at 3.17 to 3.41 Å"}, "lowest_mixture_of_other_formulas": [{"formula": "La2Ag3", "space_group": "Cmcm", "share_of_atoms": 0.556, "formation_energy_eV_per_atom": -0.269, "structure_is_from": "Alexandria"}, {"formula": "LaAg3", "space_group": "Cmcm", "share_of_atoms": 0.444, "formation_energy_eV_per_atom": -0.26, "structure_is_from": "OQMD"}], "energy_above_that_mixture_meV_per_atom": 30}, "notes_on_the_results": {"notes": ["The crystal lies 66 meV per atom above another structure of this formula, one from the Materials Project in space group Imma. That structure has a formation energy of −0.300 eV per atom and 24.3 Å³ per atom, and is listed with 6 atoms in its primitive cell. On its own mesh of k-points, that structure's gap is zero in r²SCAN. The Materials Project or the COD lists a sample in that space group.", "No lower state came from starting with parallel or opposed spins."]}, "run_times": {"relaxation_and_ground_state": ["The learned potential PET-MAD, first guess at the structure, which DFT may not use (6 atoms): 10 s on 4 vCPUs (AMD EPYC).", "r²SCAN single point, 12 runs: from 13 s (6 atoms, 256 k-points, light settings) to 66 s (12 atoms, 128 k-points, spin-polarised, light settings) on 4 vCPUs (Intel Xeon), summing to 7.2 min.", "r²SCAN single point, 4 runs (12 atoms, 128 k-points, spin-polarised, light settings): 17 to 28 s each on 16 vCPUs (Intel Xeon), summing to 86 s.", "r²SCAN relaxation (6 atoms, 300 k-points, 7 steps): 37 s on 4 vCPUs (Intel Xeon).", "r²SCAN single point with band energies (6 atoms, 336 k-points, bands at 274 k-points): 11 s on 16 vCPUs (Intel Xeon).", "Together these used 58 vCPU-minutes."]}}